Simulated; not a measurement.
{"formula": "Rb2BiMoO4(PO4)", "space_group": "Ibca", "property": "surface energy and band edges", "of": {"face": "(1 0 1)", "termination": "half a plane of O, with O at 1.06 Å, half a plane of O at 1.20 Å and Rb at 1.40 Å beneath it as cut"}, "method": {"name": "r²SCAN on a slab, with HSE06 for the band edges that are marked so", "program": "dft", "known_error": "In our tests on ten faces, ionisation energies were on average 0.4 eV off in HSE06 and 0.8 in r²SCAN, and up to 1.1 and 1.7 too low (MgO), and seven faces' affinities 0.3 and 0.4 eV off on average, and up to 0.9 and 1.2; the surface energy is untested."}, "notes": ["The band edges are the crystal's own, and leave out the face's states in the gap.", "The cut isn't flat, but goes round some atoms.", "The cut breaks 13.3 Rb–O (2.84 to 3.24 Å) and 4.4 Bi–O (2.37 to 2.44 Å) bonds per nm², for the two new faces together.", "The slab is bare and stoichiometric. A learned potential (PET-OMat) chose its cut and starting positions, from which r²SCAN relaxed it, with its middle held. A reconstruction may have been missed.", "The remaining notes are on the crystal's structure and ground state.", "With spin–orbit coupling a gap in r²SCAN is usually too narrow, so it needn't be nearer the real one than the gap without."], "caution": "The crystal's structure or ground state is in some doubt; see the notes after the results.", "values": {"surface_energy_J_per_m2": 0.38, "ionisation_energy_eV": 6.71, "electron_affinity_eV": 2.83, "ionisation_energy_hse06_eV": 7.31, "electron_affinity_hse06_eV": 2.56, "gap_at_face_eV": 3.47, "filled_surface_states_above_valence_top_eV": 0.41, "tensile_surface_stress_averaged_over_directions_N_per_m": 0.5, "outer_atoms_move_out_from_slab_middle_A": {"O": -0.52}}, "structure": {"cell": {"a": 7.096, "b": 12.512, "c": 20.505}, "sites": [["Rb", "16f", 0.0352, 0.0829, 0.1572], ["Bi", "8d", 0.25, 0.3313, 0], ["Mo", "8e", 0, 0.25, 0.3371], ["P", "8d", 0.25, 0.0728, 0], ["O", "16f", 0.0604, 0.1397, 0.7885], ["O", "16f", 0.0814, 0.15, 0.0101], ["O", "16f", 0.2012, 0.2175, 0.3859], ["O", "16f", 0.224, 0.0008, 0.5594]], "relaxed_in": "r²SCAN", "starting_structure": "a calculated one from the Materials Project", "slab": {"atoms": 156, "thickness_A": 20.1, "surface_cell": {"a": 12.51, "b": 12.52, "gamma": 120.0}}}, "ground_state": {"method": "r²SCAN", "program": "dft", "energy_above_hull_meV_per_atom": 0, "magnetic_order": "none"}, "notes_on_the_results": {"notes": ["The values leave out spin–orbit coupling, which takes the crystal's gap from 3.88 to 3.61 eV, and can move both band edges.", "The remaining notes are on the crystal's structure and ground state.", "The ground state's band edges weren't searched for again with spin–orbit coupling, so its gap with that may be too wide.", "Without spin–orbit coupling, a wide gap in r²SCAN of an oxide of Bi is typically within about 10% of the measured edge of absorption."]}, "run_times": {"this_property": ["The learned potential PET-OMat, first guess at the structure, which DFT may not use (52 atoms): 14 s on 4 vCPUs (AMD EPYC).", "The learned potential PET-OMat, screening and relaxations of candidate slabs, 4 runs: from 4.2 min (at most 128 atoms, 1 face) to 22 min (at most 200 atoms, 6 faces) on 16 vCPUs (AMD EPYC), summing to 49 min.", "r²SCAN relaxation in a fixed cell, 6 runs (cell with vacuum): from 16 s (52 atoms, 6 k-points, 5 steps) to 3.6 min (104 atoms, 9 k-points, 9 steps) on 16 vCPUs, summing to 9.0 min.", "r²SCAN single point, 10 runs: from 10 s (52 atoms, 18 k-points) to 2.9 min (156 atoms, 4 k-points, cell with vacuum) on 16 vCPUs, summing to 6.3 min.", "r²SCAN single point, 2 runs (52 atoms, 2 k-points, cell with vacuum): 43 to 57 s each on 4 vCPUs (Intel Xeon).", "r²SCAN single point with band energies, 3 runs (cell with vacuum): from 71 s (104 atoms, 6 k-points, bands at 14 k-points) to 7.0 min (156 atoms, 4 k-points, bands at 14 k-points) on 16 vCPUs, summing to 11 min.", "r²SCAN single point with band energies (52 atoms, 9 k-points, bands at 1 k-point): 33 s on 4 vCPUs (Intel Xeon).", "HSE06 single point with band energies (52 atoms, 9 k-points, bands at 2 k-points): 30 s on 32 vCPUs (AMD EPYC).", "HSE06 single point, 3 runs (cell with vacuum): from 40 s to 79 s (both of those: 52 atoms, 2 k-points) on 16 vCPUs, summing to 2.8 min.", "Together these used 21 vCPU-hours.", "These runs were for 3 cuts of its faces together."]}}